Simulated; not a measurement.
{"material": "amorphous Mo₄₂Cu₃₆Al₂₂", "nominal_atomic_percent": {"Al": 22.0, "Cu": 36.0, "Mo": 42.0}, "how_its_cells_were_made": "The learned potential PET-MAD-S 1.6 cooled 6 melts of about 100 atoms (starting temperature 2000 to 2300 K) at 22 to 25 K/ps, with its pressure corrected to DFT's, to 45% of their starting temperature, and then to 300 K in a few ps. VASP, in r²SCAN at one k-point, without spin, then relaxed each glass's atoms and volume at 0 K. So fast a quench leaves more disorder than a real glass has, and the composition may really crystallise or unmix.", "caution": "Some of these results are doubtful; see the notes after them.", "cell": "Number 2 of 5. One cell's values scatter about the glass's.", "atoms_in_the_cell": {"Al": 22, "Cu": 36, "Mo": 42}, "structure": {"method": "A learned potential's quench, relaxed in r²SCAN by VASP.", "cubic_cell_side_angstrom": 11.24, "positions_angstrom": {"Al": [[7.19, 9.37, 4.52], [2.66, 10.33, 2.94], [7.14, 3.89, 1.02], [4.66, 9.7, 1.38], [11.03, 7.25, 8.86], [6.36, 6.42, 7.45], [8.86, 2.42, 8.68], [2.69, 6.93, 6.06], [4.41, 1.08, 3.12], [1.96, 3.8, 8.97], [9.28, 7.29, 10.98], [4.93, 2.56, 0.98], [8.86, 4.66, 5.91], [9.71, 8.71, 7.14], [0.23, 10.16, 8.71], [7.39, 5.54, 3.25], [2.14, 1.68, 5.36], [2.24, 7.46, 10.36], [4.94, 9.27, 7.54], [0.04, 7.18, 1.64], [4.48, 0.44, 9.07], [1.76, 1.2, 9.62]], "Cu": [[5.52, 2.69, 7.96], [7.36, 4.26, 7.87], [6.42, 5.04, 5.55], [2.19, 8.8, 1.12], [4.93, 10.0, 3.91], [4.28, 7.07, 8.85], [3.11, 2.07, 7.6], [8.82, 6.5, 7.9], [10.85, 10.95, 6.42], [7.96, 0.45, 10.24], [0.04, 8.84, 10.92], [2.55, 8.65, 8.09], [9.15, 9.33, 9.58], [1.86, 6.12, 8.28], [7.21, 6.33, 0.78], [3.31, 5.2, 10.43], [6.83, 10.42, 2.34], [10.37, 0.7, 10.04], [8.71, 2.48, 11.21], [9.11, 0.04, 8.11], [2.34, 10.03, 10.09], [2.11, 11.02, 7.28], [7.47, 1.43, 1.75], [4.64, 9.35, 10.1], [7.3, 8.74, 7.2], [1.29, 10.62, 4.83], [8.51, 10.6, 5.96], [3.21, 9.25, 5.55], [7.11, 2.87, 5.96], [0.78, 11.14, 0.33], [4.06, 2.81, 9.9], [0.84, 8.76, 6.44], [5.83, 0.25, 0.09], [6.74, 10.1, 9.12], [6.57, 2.47, 10.1], [1.63, 1.24, 2.43]], "Mo": [[9.39, 1.89, 5.97], [10.98, 1.31, 4.18], [6.09, 7.77, 2.7], [4.29, 5.41, 4.3], [2.1, 4.28, 6.29], [2.42, 5.97, 1.56], [8.73, 8.03, 2.38], [4.84, 5.15, 1.68], [11.19, 3.7, 5.12], [1.18, 8.11, 3.84], [8.88, 3.2, 3.33], [6.53, 0.5, 7.15], [6.09, 3.17, 3.38], [0.36, 3.83, 2.29], [3.6, 7.7, 3.24], [0.24, 2.07, 7.57], [4.24, 4.84, 7.38], [4.49, 0.26, 5.99], [9.54, 5.06, 1.33], [10.72, 4.49, 8.08], [7.18, 9.01, 0.28], [5.35, 7.58, 5.35], [5.88, 5.08, 10.01], [2.91, 3.4, 3.3], [4.73, 7.25, 0.37], [10.42, 1.67, 1.57], [9.0, 11.21, 3.46], [6.84, 7.47, 9.68], [4.54, 2.88, 5.46], [3.28, 0.65, 0.53], [9.26, 10.6, 0.9], [8.53, 4.86, 10.06], [10.05, 5.94, 3.78], [8.22, 7.15, 5.3], [1.58, 5.56, 3.97], [11.06, 6.35, 6.19], [2.16, 3.13, 0.5], [6.7, 0.86, 4.51], [11.18, 9.9, 2.39], [0.44, 5.45, 10.78], [10.01, 8.91, 4.53], [11.05, 3.12, 10.5]]}}, "density": {"method": "The volume that VASP's r²SCAN gave after the learned potential's quench.", "known_error": "Against 31 measured amorphous metals it was 3% high on average, and its root-mean-square error in a change was 9%.", "g_per_cm3": 8.08}, "resistivity": {"method": "Calculated by the Kubo–Greenwood formula, in r²SCAN without spin, by our plane-wave PAW DFT code, at 500 eV on a shifted 3×3×3 mesh. The formula's delta function is broadened to a half-width of 0.1 eV at 1/e of its height. The conductivity is averaged over the axes. The structure is VASP's relaxed one, with no thermal motion, so the temperature enters only by the Fermi function. Spin–orbit coupling, localisation beyond the cell, and a real sample's impurities, voids and surfaces are left out.", "known_error": "It narrowly missed our bar on 93 measured amorphous metals with under 40% of Mn, Fe and Co. It was about 10% low on average, and the root-mean-square error of the logarithm was 26% (32% among films), against 53% for one constant. By a split made afterwards, the 71 that are based on transition metals give 21% against 28%, with 83% of clearly different pairs in the right order, where our bar is 85%. All ten that measure over 300 µΩ cm came out at 0.4 to 0.7 of that. Only one of the 93 held nitrogen, and none was a boride or phosphide of an early transition metal.", "cautions": ["Some of these results are doubtful; see the notes after them."], "at_300_k_microohm_cm": 191.0, "at_other_broadenings_microohm_cm": {"0.05 eV": 208.0, "0.2 eV": 167.0, "0.4 eV": 153.0}, "notes_on_the_results": {"cautions": ["In this cell, the program found no broadening at which the conductivity is level at 300 K.", "Among the checked alloys that were calculated at 100 to 200 µΩ cm, one constant did as well as this method (22%), so a small difference from another such alloy may not be real."]}}, "density_of_states": {"method": "Our sums over the same levels, in r²SCAN without spin, by our plane-wave PAW DFT code, each broadened by exp(−x²/s²) with s = 0.15 eV, and counting both spins.", "known_error": "It wasn't checked against measurements. A measured Sommerfeld coefficient is larger than the bare one, by the electrons' coupling to vibrations and spins.", "at_the_fermi_level_per_ev_and_atom": 0.49}, "notes_on_the_results": {"caution": ["Some or all of this alloy's cells have partly unmixed, into domains about as wide as a cell. So the values can depend on the cell's size, and needn't be a uniform glass's."]}, "run_times": ["r²SCAN ground state and Kubo–Greenwood sums in our DFT code (100 atoms): 211 s on 16 vCPUs (AMD EPYC)."]}